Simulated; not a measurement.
{"formula": "Ba2Zn2SnSi", "space_group": "P-6m2", "property": "plasma frequency and Fermi velocity", "method": {"name": "r²SCAN", "program": "The DFT code and BoltzTraP2 26.3.1", "known_error": "In our tests on 28 metals, its plasma frequencies missed the measured ones by 13% in the median and were mostly too high, most of all in the magnets Fe and FeSn, at 1.7 and 2.6 times the measured."}, "notes": ["BoltzTraP2 interpolated the bands from 108 irreducible k-points. The sums over the Fermi surface are at 300 K, without spin–orbit coupling. The plasma frequency is Drude's, unscreened. All electrons are taken to have one mean free path λ, which isn't calculated. Correlations that make electrons heavier are left out."], "values": {"plasma_frequency_eV": 2.04, "rms_fermi_velocity_1e5_m_per_s": 4.71, "resistivity_times_mean_free_path_1e-16_ohm_m2": 59.3, "lowest_plasma_frequency_eV": 1.12, "highest_plasma_frequency_eV": 2.37, "resistivity_times_mean_free_path_along_best_axis_1e-16_ohm_m2": 45.9, "resistivity_times_mean_free_path_along_worst_axis_1e-16_ohm_m2": 142}, "structure": {"cell": {"a": 4.527, "c": 9.941}, "sites": [["Ba", "2g", 0, 0, 0.2391], ["Zn", "1c", "1/3", "2/3", 0], ["Zn", "1f", "2/3", "1/3", 0.5], ["Sn", "1d", "1/3", "2/3", 0.5], ["Si", "1e", "2/3", "1/3", 0]], "relaxed_in": "r²SCAN", "starting_structure": "a calculated one from the Open Quantum Materials Database"}, "ground_state": {"method": "r²SCAN", "program": "dft", "energy_above_hull_meV_per_atom": 23, "magnetic_order": "none"}, "notes_on_the_results": {"notes": ["The plasma frequency is 2.37 eV in the ab plane and 1.12 along c, with a root mean square of 2.04. On their own k-mesh, these sums have 0.21 states per eV and atom at the Fermi level.", "The resistivity times λ is 45.9 × 10⁻¹⁶ Ω m² in the ab plane and 142 along c, with a harmonic mean of 59.3."]}, "run_times": {"this_property": ["r²SCAN single point with band energies, 2 runs (6 atoms, 324 k-points): 13 s (bands at 42 k-points) and 28 s (bands at 108 k-points) on 4 vCPUs (AMD EPYC).", "r²SCAN single point with band energies (6 atoms, 324 k-points, bands at 320 k-points): 13 s on 16 vCPUs (AMD EPYC).", "BoltzTraP2, band interpolation and Boltzmann transport, 2 runs (6 atoms, 6 bands): 3 s (108 irreducible k-points) and 4 s (42 irreducible k-points) on 4 vCPUs (AMD EPYC).", "Together these used 6.7 vCPU-minutes."]}}